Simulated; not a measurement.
{"formula": "Cs4AgBi", "space_group": "C2/c", "property": "orbital make-up of the electronic states", "method": {"name": "r²SCAN, with Löwdin's projections of the states", "program": "our DFT code", "known_error": "In our tests on 61 crystals, our DFT code and VASP agreed within 0.05 eV on a centre and 1 point on a share nine times in ten, but another choice of orbitals often changes a share by 10 to 60% of itself, and typically moves a centre by 0.1 eV, or by 0.3 for an early metal's d and 0.7 for a metal's p."}, "notes": ["Our DFT code projects the states on free atoms' orbitals, made orthogonal by Löwdin's method, and our own script averages over energy, so counts and shares are approximate.", "A shell's centre is the mean energy of the middle 80% of its filled states, over all its element's atoms, and its marks are the means around their 10% and 90% points. Its count includes its share of the bonds, so a formally empty shell has one too.", "Energies are from the valence-band top, and states are counted down to −12 eV, or −17 for Cs 5p, Bi 6s and Bi 6p. A shell may have gaps between its marks, so its centre is a mean and needn't be a level. Weight in a distant band can pull a mark far out, and the centre too.", "The shares of the highest filled and the lowest empty state are means over any states that are degenerate with them. Those within 0.3 eV can differ, since a flatter band nearby can outweigh that state.", "The empty d shell of Cs isn't projected on, so the other atoms' shares take in part of that weight.", "These states are calculated without spin–orbit coupling, which would split Bi 6p and Cs 5p, and could mix or swap the make-up of the band edges.", "The remaining notes are on the crystal's structure and ground state.", "The ground state's two gaps alone don't show whether spin–orbit coupling has inverted the bands.", "In an intermetallic compound, boride, carbide or silicide of a transition metal, the gap in r²SCAN can be too wide as well as too narrow."], "caution": "The crystal's structure or ground state is in some doubt; see the notes after the results.", "values": {"filled_shells": {"Cs 5p": {"electrons_per_atom": 6.0, "centre_eV": -10.31, "lower_mark_eV": -10.7, "upper_mark_eV": -10.0}, "Ag 4d": {"electrons_per_atom": 10.0, "centre_eV": -4.23, "lower_mark_eV": -4.4, "upper_mark_eV": -4.0}, "Bi 6s": {"electrons_per_atom": 1.9, "centre_eV": -9.09, "lower_mark_eV": -10.1, "upper_mark_eV": -9.0}, "Bi 6p": {"electrons_per_atom": 4.7, "centre_eV": -0.53, "lower_mark_eV": -0.8, "upper_mark_eV": -0.3}}, "shares_within_0.3_eV_of_the_valence_band_top_percent": {"Bi 6p": 65, "Ag 4d": 1, "the rest": 34}, "shares_within_0.3_eV_of_the_conduction_band_bottom_percent": {"Bi 6p": 18, "Bi 6s": 4, "the rest": 78}, "shares_of_the_highest_filled_state_percent": {"Bi 6p": 32, "Ag 4d": 3, "the rest": 65}, "shares_of_the_lowest_empty_state_percent": {"Bi 6p": 19, "Bi 6s": 5, "the rest": 75}}, "structure": {"cell": {"a": 11.148, "b": 17.328, "c": 6.999, "beta": 109.36}, "sites": [["Cs", "8f", 0.1282, 0.1764, 0.0851], ["Cs", "8f", 0.1856, 0.4346, 0.3392], ["Ag", "4e", 0, -0.0047, 0.25], ["Bi", "4e", 0, 0.6399, 0.25]], "relaxed_in": "r²SCAN", "starting_structure": "a calculated one from the Alexandria database"}, "ground_state": {"method": "r²SCAN", "program": "our DFT code", "energy_above_hull_meV_per_atom": 51, "magnetic_order": "none"}, "notes_on_the_results": {"notes": ["The highest energy at which Cs 5p holds most of the states is −9.94 eV, and the next band begins 0.75 eV above that.", "The rest of the states lies in shells that aren't named, such as most elements' outer s, or in no orbital, as between the atoms. At the conduction-band bottom and highest filled state it is so large that the named shells are a poor description. Most metals' empty p shells aren't projected on, so their neighbours' counts and shares take in part of that weight.", "The remaining notes are on the crystal's structure and ground state.", "The crystal's relaxation moved far from the starting structure."]}, "run_times": {"this_property": ["Our DFT code, r²SCAN single point with density of states (12 atoms, 80 k-points, 441-point k-mesh for the density of states): 89 s on 16 vCPUs (Intel Xeon)."]}}